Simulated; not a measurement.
{"formula": "TaNb2Ru5B2", "space_group": "P4/mbm", "property": "plasma frequency and Fermi velocity", "method": {"name": "r²SCAN", "program": "The DFT code and BoltzTraP2 26.3.1", "known_error": "In our tests on 28 metals, its plasma frequencies missed the measured ones by 13% in the median and were mostly too high, most of all in the magnets Fe and FeSn, at 1.7 and 2.6 times the measured."}, "notes": ["BoltzTraP2 interpolated the bands from 96 irreducible k-points. The sums over the Fermi surface are at 300 K, without spin–orbit coupling. The plasma frequency is Drude's, unscreened. All electrons are taken to have one mean free path λ, which isn't calculated. Correlations that make electrons heavier are left out."], "caution": "Some of these results are doubtful; see the notes after them.", "values": {"plasma_frequency_eV": 2.71, "rms_fermi_velocity_1e5_m_per_s": 4.33, "resistivity_times_mean_free_path_1e-16_ohm_m2": 32.0, "lowest_plasma_frequency_eV": 1.2, "highest_plasma_frequency_eV": 4.37, "resistivity_times_mean_free_path_along_best_axis_1e-16_ohm_m2": 13.7, "resistivity_times_mean_free_path_along_worst_axis_1e-16_ohm_m2": 96.0}, "structure": {"cell": {"a": 9.414, "c": 2.994}, "sites": [["Ta", "2a", 0, 0, 0], ["Nb", "4g", 0.1763, 0.6763, 0], ["Ru", "2c", 0, 0.5, 0.5], ["Ru", "8j", 0.0711, 0.2185, 0.5], ["B", "4g", 0.3789, 0.8789, 0]], "relaxed_in": "r²SCAN", "starting_structure": "a calculated one from the Alexandria database"}, "ground_state": {"method": "r²SCAN", "program": "dft", "energy_above_hull_meV_per_atom": 0, "magnetic_order": "none"}, "notes_on_the_results": {"notes": ["The plasma frequency is 1.20 eV in the ab plane and 4.37 along c, with a root mean square of 2.71. On their own k-mesh, these sums have 0.20 states per eV and atom at the Fermi level.", "The resistivity times λ is 96.0 × 10⁻¹⁶ Ω m² in the ab plane and 13.7 along c, with a harmonic mean of 32.0.", "Its free electrons move almost only along one direction. Such a metal often opens a gap by a Peierls distortion, which needs a larger cell or less symmetry than the relaxation allows."]}, "run_times": {"this_property": ["r²SCAN single point with band energies, 3 runs (20 atoms, 162 k-points): from 8 s (bands at 45 k-points) to 53 s (bands at 320 k-points) on 16 vCPUs (Intel Xeon), summing to 76 s.", "BoltzTraP2, band interpolation and Boltzmann transport, 2 runs (20 atoms, 10 bands): 2 s (45 irreducible k-points) and 3 s (96 irreducible k-points) on 4 vCPUs (AMD EPYC).", "Together these used 21 vCPU-minutes."]}}